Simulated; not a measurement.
{"formula": "Sr6N3Cl2F", "space_group": "P-3m1", "property": "orbital make-up of the electronic states", "method": {"name": "r²SCAN, with Löwdin's projections of the states", "program": "our DFT code", "known_error": "In our tests on 61 crystals, our DFT code and VASP agreed within 0.05 eV on a centre and 1 point on a share nine times in ten, but another choice of orbitals often changes a share by 10 to 60% of itself, and typically moves a centre by 0.1 eV, or by 0.3 for an early metal's d and 0.7 for a metal's p."}, "notes": ["Our DFT code projects the states on free atoms' orbitals, made orthogonal by Löwdin's method, and our own script averages over energy, so counts and shares are approximate.", "A shell's centre is the mean energy of the middle 80% of its filled states, over all its element's atoms, and its marks are the means around their 10% and 90% points. Its count includes its share of the bonds, so a formally empty shell has one too.", "What a shell has below the lowest energy that is counted, as in the 2s bands of N, O and F, is left out, so its count can be short.", "Energies are from the valence-band top, and states are counted down to −12 eV. A shell may have gaps between its marks, so its centre is a mean and needn't be a level. Weight in a distant band can pull a mark far out, and the centre too.", "The shares of the highest filled and the lowest empty state are means over any states that are degenerate with them. Those within 0.3 eV can differ, since a flatter band nearby can outweigh that state.", "The rest of the states lies in shells that aren't named, such as most elements' outer s, or in no orbital, as between the atoms. At the lowest empty state it is so large that the named shells are a poor description. Most metals' empty p shells aren't projected on, so their neighbours' counts and shares take in part of that weight.", "The empty d shell of Sr is projected on for the shares, and not for the counts.", "The d shell of Sr is wide enough to take in part of the neighbours' states, so its weight in the filled states can be too high.", "The remaining notes are on the crystal's structure and ground state.", "The gap in r²SCAN is typically 20 to 30% too narrow, by our tests."], "structure": {"cell": {"a": 3.851, "c": 20.164}, "sites": [["Sr", "2c", 0, 0, 0.284], ["Sr", "2d", "1/3", "2/3", 0.0669], ["Sr", "2d", "1/3", "2/3", 0.5822], ["N", "1a", 0, 0, 0], ["N", "2d", "1/3", "2/3", 0.3508], ["Cl", "2d", "1/3", "2/3", 0.8245], ["F", "1b", 0, 0, 0.5]], "relaxed_in": "r²SCAN", "starting_structure": "a calculated one, made by putting other elements into a structure from the Materials Project or the Crystallography Open Database and relaxing it with the learned potential PET-OMat"}, "values": {"filled_shells": {"N 2p": {"electrons_per_atom": 4.9, "centre_eV": -0.33, "lower_mark_eV": -0.8, "upper_mark_eV": -0.1}, "Cl 3p": {"electrons_per_atom": 5.8, "centre_eV": -4.87, "lower_mark_eV": -5.4, "upper_mark_eV": -4.2}, "F 2p": {"electrons_per_atom": 5.8, "centre_eV": -5.98, "lower_mark_eV": -6.1, "upper_mark_eV": -5.9}}, "shares_within_0.3_eV_of_the_valence_band_top_percent": {"N 2p": 75, "Sr 4d": 20, "the rest": 4}, "shares_within_0.3_eV_of_the_conduction_band_bottom_percent": {"Sr 4d": 74, "N 2p": 1, "the rest": 24}, "shares_of_the_highest_filled_state_percent": {"N 2p": 76, "Sr 4d": 20, "Cl 3p": 1, "the rest": 3}, "shares_of_the_lowest_empty_state_percent": {"Sr 4d": 4, "N 2p": 1, "the rest": 95}}, "ground_state": {"method": "r²SCAN", "program": "our DFT code", "energy_above_hull_meV_per_atom": 3, "magnetic_order": "none"}, "run_times": {"this_property": ["Our DFT code, r²SCAN single point with density of states, 2 runs (12 atoms, 192 k-points, 867-point k-mesh for the density of states): 14 to 15 s each on 16 vCPUs.", "Of these, the runs added for the analysis of the shells (methods run: r²SCAN) used 3.7 vCPU-minutes.", "Of these, the runs added for the analysis of the band edges (methods run: r²SCAN) used 4.0 vCPU-minutes.", "A calculation may also rest on runs that weren't added for it."]}}